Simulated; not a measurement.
{"formula": "SrCuAs", "space_group": "P6_3/mmc", "property": "point defect", "of": {"defect": "interstitial Cu"}, "method": {"name": "r²SCAN supercell at one k-point, searched from several starting structures in PBEsol, corrected for its size, and set against HSE06's band edges", "program": "VASP 6.6.1, with our DFT code for the band edges and the permittivity, and pydefect 0.10.1 for the correction", "known_error": "This sort of defect wasn't checked systematically, but donors' levels deeper than 0.1 eV were 0.4 eV from measured ones on average, and anion vacancies' 0.6 eV; formation energies were 0.5 eV off for Schottky and Frenkel pairs, nearly all in halides, and a like calculation of neutral oxygen vacancies was 0.8 eV off."}, "notes": ["Charges from +3 to −1 were calculated, in a supercell of 48 atoms whose images lie 11.2 Å apart. There, at one mean-value k-point, away from Γ, VASP relaxed twelve defect structures with PBEsol, and then, with r²SCAN, the best at each charge that the defect held. A relaxation stops, often at its first step in the second functional, once it is predicted to gain under 4 meV more in the first or 8 meV in the second, and that gain is counted. One that runs out of steps may have up to 50 meV left. The size correction (after Kumagai and Oba) uses a static permittivity of 16.5 to 19.2 by axis.", "Where Cu has a partly filled d or f shell, its levels are less sure, since r²SCAN misplaces such a shell."], "caution": "Some of these results are doubtful; see the notes after them.", "values": {"host_band_gap_eV": 0.54, "stable_charges": [1, -1], "transition_levels": [{"charges": "+1/-1", "above_valence_band_eV": 0.26, "below_conduction_band_eV": 0.27}], "formation_energy_with_fermi_level_at_valence_band_top_eV": {"+2": 3.1, "+1": 2.31, "0": 2.72, "-1": 2.84}, "formation_energy_with_fermi_level_in_mid_gap_eV": 2.57, "growth_for_these_energies": {"favours_the_defect": "most", "chemical_potentials_from_elements_at_0_K_eV": {"Cu": 0.0}, "in_equilibrium_with": ["elemental Cu"]}, "opposite_growth": {"chemical_potentials_from_elements_at_0_K_eV": {"Cu": -0.25}, "in_equilibrium_with": ["solid SrAs from the Materials Project"], "adds_to_formation_energy_eV": 0.25}}, "structure": {"cell": {"a": 4.248, "c": 8.566}, "sites": [["Sr", "2a", 0, 0, 0], ["Cu", "2c", "1/3", "2/3", 0.25], ["As", "2d", "1/3", "2/3", 0.75]], "relaxed_in": "r²SCAN", "starting_structure": "a calculated one from the Materials Project"}, "ground_state": {"method": "r²SCAN", "program": "our DFT code", "energy_above_hull_meV_per_atom": 0, "magnetic_order": "none"}, "notes_on_the_results": {"notes": ["Aligned by the mean electrostatic potential, HSE06's valence-band top lies 0.31 eV below r²SCAN's, and its conduction-band bottom 0.13 eV above r²SCAN's, whose gap is 0.10 eV with the supercell's settings. Unless it is said below, a deep level stays put while those edges move, so its depth changes by that edge's shift.", "The level (+1/−1) takes more than one electron at once (negative U), and there the charge 0 lies 0.14 eV higher.", "At a charge of +1, it has 2 As at 2.36 to 2.39 Å, 2 Cu at 2.42 to 2.48 Å and 2 Sr at 2.62 Å. At a charge of −1, it has 1 As at 2.24 Å and 2 Cu at 2.40 to 2.70 Å, and one As atom has moved 0.8 Å away from it.", "With the Fermi level at the valence-band top, the formation energy is 3.89 eV at a charge of +3. By these runs that charge is never stable, and in a larger cell the defect may not keep it.", "At a charge of +2, where it isn't stable, the last carriers may be the band's own, which only so small a cell holds near the defect. Only its likeliest places were calculated, so a lower one may have been missed. Only the nearest neighbours are listed, so longer bonds may be left out.", "The remaining notes are on the crystal's structure and ground state.", "In r²SCAN, a gap as narrow as this crystal's is often half the real one, or less."]}, "run_times": {"this_property": ["Our DFT code, r²SCAN single point (6 atoms, 81 k-points): 6 s on 4 vCPUs (AMD EPYC).", "Our DFT code, HSE06 single point with band energies, 2 runs (6 atoms, 196 k-points): 44 s (bands at 3 k-points) and 57 s (bands at 1 k-point) on 16 vCPUs (AMD EPYC).", "Our DFT code, r²SCAN single point with band energies (6 atoms, 196 k-points, bands at 4 k-points): 8 s on 4 vCPUs (AMD EPYC).", "Our DFT code, r²SCAN DFPT Γ-point phonons, permittivity and Born charges with their ground state (6 atoms, 405 k-points, further k-points of its own for the field's response): 66 s on 16 vCPUs (AMD EPYC).", "pydefect, finite-size charge corrections, 14 runs: 2 to 5 s each on 4 vCPUs, summing to 34 s.", "Its runs, timed or not, include those on the perfect crystal, and any on an element, but not those behind its hull of competing phases."]}}